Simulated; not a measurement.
{"formula": "Ga2SbP", "space_group": "I-42d", "property": "Mössbauer parameters", "of": {"nucleus": "121Sb"}, "method": {"name": "r²SCAN", "program": "dft", "known_error": "In our tests its isomer shifts missed 16 measured ones by 0.5 mm/s on average, and its quadrupole couplings missed 83 measured ones of various elements, three of them Sb's, by 10% in the median."}, "notes": ["The parameters are for atoms at rest. Velocities are for the γ ray of 37.13 keV. The coupling is eQVzz, for the ground level's tabulated quadrupole moment Q of −543 mb (Stone, IAEA, INDC(NDS)-0833, 2021).", "The isomer shift is against InSb, from the density at the nucleus by a straight line that is fitted to the measured shifts of 16 sites. In our tests that line put InSb itself at +0.47 mm/s, and not at zero. How well it ranks similar crystals hasn't been tested.", "Spin–orbit coupling is left out, which can move the gradients at and beside Sb. In our tests it moved some heavy elements' by next to nothing, and Bi's in Bi₂Se₃ by over half.", "The remaining notes are on the crystal's structure and ground state.", "The gap in r²SCAN is typically 20 to 30% too narrow, by our tests.", "With spin–orbit coupling a gap in r²SCAN is usually too narrow, so it needn't be nearer the real one than the gap without."], "values": {"sites": {"Sb": {"isomer_shift_mm_per_s": 0.87, "quadrupole_coupling_mm_per_s": 0.55, "Vzz_1e21_V_per_m2": -1.25, "asymmetry": 0, "Vzz_axis": "along c"}}}, "structure": {"cell": {"a": 5.795, "c": 11.494}, "sites": [["Ga", "8d", 0.2872, 0.25, 0.125], ["Sb", "4a", 0, 0, 0], ["P", "4b", 0, 0, 0.5]], "relaxed_in": "r²SCAN", "starting_structure": "a calculated one from the Alexandria database"}, "ground_state": {"method": "r²SCAN", "program": "dft", "energy_above_hull_meV_per_atom": 37, "magnetic_order": "none"}, "notes_on_the_results": {"notes": ["By Löwdin's projections, Sb's valence shell holds 1.41 s and 3.39 p electrons, of which the p orbital along the axis of Vzz holds 1.14 electrons, and the two across it 1.13 each on average. These counts move charge from anions to cations, so they compare only between sites with like neighbours, and to about 0.03 electron. In our tests an imbalance of under 0.2 electron followed the gradient poorly. In a few test crystals an s electron was worth about −19 mm/s of shift, and a p electron +1."]}, "run_times": {"this_property": ["r²SCAN single point with electric field gradients (8 atoms, 200 k-points): 10 s on 4 vCPUs (AMD EPYC).", "r²SCAN single point (8 atoms, 200 k-points): 14 s on 4 vCPUs (AMD EPYC).", "Together these used 96 vCPU-seconds."]}}